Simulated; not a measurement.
{"formula": "ZnMn2SnO6", "space_group": "R3", "property": "piezoelectric response", "method": {"name": "r²SCAN+U (U = 1.7 eV on Mn), from the Berry phases and stresses of strained cells, the Born charges and the vibrations at Γ, at 0 K, with those charges from Berry phases, and with the electronic permittivity in HSE06, in its magnetic order", "program": "dft", "known_error": "In our tests of r²SCAN on three crystals like wurtzite, d₃₃ was 2 to 20% from the measured one, and a soft crystal's coefficients, or those whose electrons' and atoms' parts largely cancel, can be much further off; none of those tests was on a magnet."}, "notes": ["Perturbation theory here doesn't take r²SCAN with spin, so the electronic permittivity, on which k² and g rest in part, is HSE06's. In our tests HSE06's electronic permittivity was 5% below the measured one in MnO, and 7 to 25% below PBEsol+U's in four oxides.", "The coefficients are the independent ones of one domain, in Voigt's notation, with x along a and y in the plane of a and b. e is for a held strain, and d for a free crystal. Both change sign in the inverted crystal.", "The values leave out spin–orbit coupling.", "The remaining notes are on the crystal's structure and ground state.", "In our tests on oxides, the gap in r²SCAN with a U missed measured ones by 0.5 eV on average, and was about as often too wide as too narrow.", "r²SCAN+U can choose the wrong magnetic order, or give one to a crystal that really has none."], "caution": "Some of these results are doubtful; see the notes after them.", "values": {"largest_longitudinal_e_C_per_m2": 0.46, "largest_longitudinal_d_pC_per_N": 3.5, "largest_shear_d_pC_per_N": 8.0, "size_of_hydrostatic_d_pC_per_N": 0.1, "largest_longitudinal_g_mV_m_per_N": 25.1, "largest_thickness_coupling_k2_percent": 0.5, "largest_shear_thickness_coupling_k2_percent": 2.3, "largest_clamped_film_e31f_C_per_m2": 0.76, "largest_harvesting_figure_GPa": 4.2, "e_C_per_m2": {"e11": 0.44, "e14": -0.17, "e15": 0.06, "e22": -0.14, "e31": -0.07, "e33": 0.11}, "d_pC_per_N": {"d11": 3.3, "d14": -5.6, "d15": 1.5, "d22": -1.0, "d31": -0.3, "d33": 0.8}, "elastic_constants_GPa": {"C11": 309, "C12": 150, "C13": 109, "C33": 234, "C44": 49.1, "C14": 13.5, "C15": -5.2}}, "structure": {"cell": {"a": 5.172, "c": 14.081}, "sites": [["Zn", "3a", 0, 0, 0], ["Mn", "3a", 0, 0, 0.2112], ["Mn", "3a", 0, 0, 0.7251], ["Sn", "3a", 0, 0, 0.5186], ["O", "9b", 0.0356, 0.6971, 0.2818], ["O", "9b", 0.0405, 0.376, 0.7905]], "relaxed_in": "r²SCAN+U (U = 1.7 eV on Mn)", "starting_structure": "a calculated one from the Alexandria database"}, "ground_state": {"method": "r²SCAN+U", "program": "dft", "energy_above_hull_meV_per_atom": 88, "magnetic_order": "ferromagnetic"}, "notes_on_the_results": {"notes": ["The longitudinal e is largest in size along (x, y, z) = (0.41, 0.91, −0.04), at −0.46 C/m². Of that, −0.04 comes from the electrons with the atoms held, and −0.42 from the atoms' shifts.", "A plate's most nearly longitudinal thickness vibration has a coupling k² of up to 0.5%, with the plate's normal along (x, y, z) = (0.41, 0.91, −0.04). Along it, the static permittivity with the cell held is 15.2, and the stiffness against stretching is 309 GPa. A shear thickness vibration's k² is up to 2.3%, with the normal along (x, y, z) = (0.76, 0.58, 0.29). Its motion is along (x, y, z) = (−0.60, 0.80, −0.03), with an e of 0.47 C/m² in size and a stiffness at zero field of 68.6 GPa. The static permittivity along that normal is 15.6.", "In a film that its substrate holds in the plane, the transverse coefficient e₃₁,f, which is the charge on its faces for a stretch in the plane, is up to 0.76 C/m² in size, with the film's normal along (x, y, z) = (−0.58, 0.81, 0.10). With that normal, e₃₁,f is −0.76 C/m² for a stretch along (x, y, z) = (0.76, 0.58, −0.31), against −0.11 for one across that. Of the −0.76, −0.22 comes from the electrons with the atoms held, and −0.54 from the atoms' shifts, to which the vibration at 476 cm⁻¹ (77% O and 21% Mn, by kinetic energy) gives −0.39. The harvesting figure e₃₁,f²/ε is up to 4.2 GPa, with the normal along (x, y, z) = (−0.58, 0.81, 0.08), where the film's relative permittivity is 15.3.", "In size, the largest longitudinal d is 3.5 pC/N, along (x, y, z) = (−0.58, 0.81, 0.11). The largest voltage coefficient g of a plate with electrodes on its faces, which is d over the free crystal's permittivity, both along its normal, is 25.1 mV m/N, along (x, y, z) = (−0.58, 0.81, 0.10). The largest shear coefficient of any cut is 8.0 pC/N in size, with the field along (x, y, z) = (0.76, 0.56, 0.33), and the shear in a plane that contains the field. The hydrostatic coefficient, which is the polarisation that an equal pressure on all sides gives, is 0.1 pC/N in size. For a field along the polar axis, in whichever sense gives the larger result, the least of the three principal strain coefficients is −0.3 pC/N. That is no further from zero than its error of 0.8 pC/N, so its sign isn't settled.", "For comparison, the crystal was relaxed again and calculated wholly in PBEsol, with a U of 3.9 eV on Mn. Its volume there is 0.3% larger. Its gap on the k-mesh is then 0.68 eV. That gives a largest longitudinal e of 0.45 C/m² and d of 3.6 pC/N. That relaxation, and any run in PBEsol with phonons or Berry phases, count in this record's times, but not in its values."]}, "run_times": {"this_property": ["r²SCAN+U finite-difference Γ-point phonons with their ground state (10 atoms, 6×6×6 k-mesh, spin-polarised): 2.8 min on 16 vCPUs (Intel Xeon).", "r²SCAN+U single point with Berry-phase polarisation (10 atoms, 7×7×7 k-mesh, spin-polarised): 21 s on 4 vCPUs (AMD EPYC).", "r²SCAN+U single point with Berry-phase polarisation, 25 runs (10 atoms, spin-polarised): from 14 s to 94 s (both of those: 9×9×9 k-mesh) on 16 vCPUs, summing to 13 min.", "HSE06 single point (10 atoms, 98 k-points, spin-polarised): 25 s on 16 vCPUs (AMD EPYC).", "HSE06 DFPT permittivity and Born charges with their ground state (10 atoms, 98 k-points, further k-points of its own for the field's response, spin-polarised): 3.5 min on 32 vCPUs (AMD EPYC).", "PBEsol+U single point, 3 runs (10 atoms, spin-polarised): from 10 s (98 k-points) to 30 s (8×8×8 k-mesh) on 4 vCPUs (AMD EPYC), summing to 60 s.", "PBEsol+U relaxation (10 atoms, 196 k-points, spin-polarised, 6 steps): 12 s on 16 vCPUs (AMD EPYC).", "PBEsol+U single point with band energies (10 atoms, 7×7×7 k-mesh, bands at 249 k-points, spin-polarised): 21 s on 16 vCPUs (AMD EPYC).", "PBEsol+U single point with band energies, 2 runs (10 atoms, 7×7×7 k-mesh, spin-polarised): 22 s (bands at 15 k-points) and 25 s (bands at 38 k-points) on 4 vCPUs (AMD EPYC).", "PBEsol+U DFPT Γ-point phonons, permittivity and Born charges with their ground state (10 atoms, 7×7×7 k-mesh, further k-points of its own for the field's response, spin-polarised): 99 s on 16 vCPUs (AMD EPYC).", "PBEsol+U single point with Berry-phase polarisation, 5 runs (10 atoms, 9×9×9 k-mesh, spin-polarised): 12 to 38 s each on 16 vCPUs (AMD EPYC), summing to 2.2 min.", "Together these used 7.4 vCPU-hours."]}}